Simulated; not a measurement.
{"formula": "Mg6Au5In", "space_group": "Immm", "property": "relaxed structure and formation energy", "method": {"name": "r²SCAN", "program": "dft", "known_error": "On alloys and other crystals with few anions or none in our tests, it missed measured formation enthalpies by 0.05 eV per atom and volumes by 1.5% on average. Its competing phases and elements may have used any of our builds. Put on one zero, their energies agreed within 0.13 meV per atom in nine of ten, but about one magnetic run in fifty ended in another state."}, "notes": ["A learned potential took the relaxation's first steps, and DFT finished it. No distortion of lower symmetry was looked for, except any that an order of spins or orbitals brings, so the crystal may be unstable against one.", "The values with spin–orbit coupling rest on a further run, with no atom moved. All the others leave it out.", "The hull is built from a list of measured and predicted phases of these elements, in the same method. Most of those were relaxed by a learned potential and then loosely by DFT, which in a few left the potential's cell as it was.", "In our tests the cohesive energies of 22 transition metals missed by 0.4 eV per atom on average, and a compound carries its elements' errors in proportion.", "The states at the Fermi level are averaged over about 0.1 eV.", "A label such as Mg1 counts that element's sites, in the structure's order.", "The formation energy is relative to hcp Mg, fcc Au and tetragonal In.", "Our list of phases has no other structure of this formula, so none was compared."], "structure": {"cell": {"a": 4.665, "b": 6.669, "c": 14.009}, "sites": [["Mg", "4g", 0, 0.2286, 0], ["Mg", "8l", 0, 0.2608, 0.3261], ["Au", "2b", 0, 0.5, 0.5], ["Au", "4i", 0, 0, 0.1692], ["Au", "4j", 0.5, 0, 0.3453], ["In", "2c", 0.5, 0.5, 0]], "relaxed_in": "r²SCAN", "before_relaxation": {"source": "a calculated one from the Alexandria database", "space_group": "Immm", "cell": {"a": 4.728, "b": 6.712, "c": 14.136}, "sites": [["Mg", "4g", 0, 0.2287, 0], ["Mg", "8l", 0, 0.2606, 0.3258], ["Au", "2b", 0, 0.5, 0.5], ["Au", "4i", 0, 0, 0.1683], ["Au", "4j", 0.5, 0, 0.3446], ["In", "2c", 0.5, 0.5, 0]]}}, "values": {"formation_energy_eV_per_atom": -0.528, "energy_above_hull_meV_per_atom": 23, "cohesive_energy_eV_per_atom": 3.01, "band_gap_eV": 0.0, "states_at_fermi_level_per_eV_per_atom": 0.29, "unenhanced_sommerfeld_coefficient_mJ_per_K2_per_mol_of_atoms": 0.69, "density_g_per_cm3": 9.49, "volume_Å3_per_atom": 18.16, "magnetic_order": "none", "formation_energy_with_spin_orbit_eV_per_atom": -0.537, "band_gap_with_spin_orbit_eV": 0.0, "states_at_fermi_level_with_spin_orbit_per_eV_per_atom": 0.3, "dimensions_of_bonding": 3, "is_polar": false, "nearest_neighbours_Å": {"Mg–Au": 2.79, "Mg–In": 2.95}, "neighbours": {"Mg1": "6 Au (2 at 2.79 and 4 at 2.82 Å), 2 In at 2.95 Å and 5 Mg (1 at 3.05 and 4 at 3.37 Å)", "Mg2": "7 Au at 2.80 to 2.92 Å, 1 In at 2.99 Å and 5 Mg (2 at 3.16, 1 at 3.19 and 2 at 3.37 Å)", "Au1": "8 Mg (4 at 2.79 and 4 at 2.91 Å), 4 Au at 3.33 Å and 2 In at 3.33 Å", "Au2": "8 Mg (2 at 2.80, 2 at 2.82 and 4 at 2.83 Å) and 6 Au (2 at 3.33, 2 at 3.34 and 2 at 3.40 Å)", "Au3": "8 Mg (2 at 2.82, 2 at 2.88 and 4 at 2.92 Å), 2 In at 3.18 Å and 4 Au (2 at 3.34 and 2 at 3.40 Å)", "In": "8 Mg (4 at 2.95 and 4 at 2.99 Å) and 6 Au (4 at 3.18 and 2 at 3.33 Å)"}, "lowest_mixture_of_other_formulas": [{"formula": "MgAu", "space_group": "Pm-3m", "share_of_atoms": 0.417, "formation_energy_eV_per_atom": -0.61, "structure_is_from": "the Materials Project"}, {"formula": "Mg5Au3", "space_group": "I4/mcm", "share_of_atoms": 0.333, "formation_energy_eV_per_atom": -0.542, "structure_is_from": "Alexandria"}, {"formula": "MgAuIn", "space_group": "F-43m", "share_of_atoms": 0.25, "formation_energy_eV_per_atom": -0.464, "structure_is_from": "Alexandria"}], "energy_above_that_mixture_meV_per_atom": 23}, "notes_on_the_results": {"notes": ["The relaxed crystal is itself among the listed phases, one from Alexandria.", "No lower state came from starting with parallel spins."]}, "run_times": {"relaxation_and_ground_state": ["The learned potential PET-MAD, first guess at the structure, which DFT may not use (12 atoms): 12 s on 4 vCPUs (AMD EPYC).", "r²SCAN single point, 4 runs (12 atoms): from 11 s (144 k-points, light settings) to 22 s (144 k-points, spin-polarised, light settings) on 4 vCPUs (AMD EPYC), summing to 65 s.", "r²SCAN single point (12 atoms, 432 k-points): 11 s on 16 vCPUs (AMD EPYC).", "r²SCAN relaxation, 2 runs (12 atoms): 10 s (200 k-points, 4 steps) and 20 s (432 k-points, 6 steps) on 16 vCPUs (AMD EPYC).", "r²SCAN single point with band energies (12 atoms, 192 k-points, bands at 175 k-points): 13 s on 16 vCPUs (AMD EPYC).", "r²SCAN single point with density of states (12 atoms, 135 k-points, 1,080-point k-mesh for the density of states): 11 s on 16 vCPUs (AMD EPYC).", "r²SCAN+SOC single point with density of states (12 atoms, 135 k-points, 1,080-point k-mesh for the density of states): 43 s on 16 vCPUs (AMD EPYC).", "Together these used 34 vCPU-minutes."]}}